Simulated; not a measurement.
{"formula": "ZrSe2", "space_group": "P-3m1", "property": "the band gap as a Kohn–Sham gap plus an explicit derivative discontinuity", "method": {"name": "the GLLB-SC potential, starting from the crystal as relaxed in r²SCAN+rVV10", "program": "GPAW 26.7.0", "run_in": "GLLB-SC", "in_general": "Kuisma and colleagues' potential (2010) models exact exchange, and jumps when an electron is added. It runs self-consistently on the ground state's structure, in any antiferromagnetic order, without spin–orbit coupling. Against measured gaps (Tran and Blaha's list, 2017), at measured cells, ours err by 0.35 eV without bias for 29 common s–p semiconductors. They average 0.8 eV too high for 19 wide-gap insulators, and 0.9 too low for four copper(I) compounds. GPAW gives the levels and the discontinuity, and our own scripts find the band edges. Any check in JDFTx uses pseudopotentials from an atomic solver of our own, since it can't read GPAW's files."}, "structure": {"cell": {"a": 3.788, "c": 6.183}, "sites": [["Zr", "1a", 0, 0, 0], ["Se", "2d", "1/3", "2/3", 0.2537]], "relaxed_in": "r²SCAN+rVV10", "starting_structure": "a calculated one from the Materials Project"}, "values": {"band_gap_in_GLLB-SC_in_eV": 1.05, "excess_of_the_least_direct_gap_over_the_band_gap_in_GLLB-SC_in_eV": 0.83}, "notes_on_the_results": {"notes": ["Band gap in GLLB-SC, by GPAW, on the structure that r²SCAN+rVV10 gave: 1.05 eV, indirect, from a point near k = (0.03, 0.03, 0) to L. The least direct gap is 1.88 eV, at Γ. Here k is in the reciprocal axes of the conventional cell.", "The Kohn–Sham levels lie 0.75 eV apart, and the derivative discontinuity raises the empty ones by 0.30 eV.", "Band gap in r²SCAN+rVV10 itself, by our DFT code in the ground state: 0.59 eV, indirect, from Γ to L."]}, "run_times": {"this_calculation": ["GPAW, GLLB-SC ground state and band-edge search (3 atoms, 288 k-points): 35 s on 16 vCPUs (Intel Xeon)."]}}